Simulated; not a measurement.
{"property": "migration barrier of a dopant or an impurity", "host": "Ru", "host_structure": "hcp", "guest": "Al", "defect": "Al on a site of Ru, paired with a vacancy of Ru", "definition": "The highest point of the lowest path that was found on which the guest can travel without end in at least one direction, counted from the defect's lowest form (a form is a relaxed local minimum). As for diffusion in equilibrium, the path needn't pass through that form, though a guest that starts there has to get out of it first. Only paths on which the vacancy stays within 3.8 Å of the guest's site count, so the path has any way that the vacancy needs round the guest as well as their exchange. It leaves out the energy to form the vacancy.", "method": "Plane-wave PAW DFT in our DFT code, on the host's r²SCAN lattice, with the supercell fixed and all atoms free. Forms were relaxed from many starts and joined by climbing-image elastic bands, in r²SCAN at 420 eV, in 96 sites with 2×2×2 k-points. In all it took 8 relaxations and 15 bands in r²SCAN. r²SCAN's barrier is from single points on the deciding structures, at 520 eV with 4×4×4 k-points. It has no spin polarisation. There is no zero-point, thermal, spin–orbit or added dispersion term.", "known_errors": "r²SCAN missed 10 measured activation energies of solutes in Cu and Al by 0.23 eV on average (at worst 0.56 too low). No other host was checked. The search can miss a lower form or path. A second one, with other random starts and twice the effort, moved 3 of 97 barriers by over 0.1 eV. VASP, on the same structures, came within 0.02 eV of 18 r²SCAN barriers of closed-shell defects in hosts with a gap, on average, and 0.11 at worst.", "migration_barrier_eV": {"r2SCAN": 2.11}, "r2SCAN_barrier_is_for_travel": "in all three dimensions", "highest_hop_in_which_the_guest_moves": {"top_over_the_lowest_form_eV": {"r2SCAN": 0.89}, "top_over_its_own_lower_end_in_r2SCAN_as_relaxed_eV": 0.86}, "diffusion_by_thermal_vacancies": {"about": "The activation energy is the formation energy, less the binding (positive if they attract), plus the migration barrier, all in r²SCAN.", "r2SCAN_vacancy_formation_eV": 2.89, "r2SCAN_binding_of_the_lowest_pair_eV": 0.24, "r2SCAN_activation_energy_eV": 4.76}, "directions": {"about": "These are r²SCAN's as relaxed, and those by extent count from form A. Directions and planes are in the conventional cell, and stand for their equivalents, which together may span more dimensions than one path does. All but the lowest had a lighter search, and so are upper bounds.", "r2SCAN_barriers_by_extent_of_travel_eV": {"in all three dimensions": 2.12}}, "path": {"about": "Structures and energies here are r²SCAN's as relaxed, before the final single points, and energies count from form A. A letter stands for all of a form's copies by symmetry, and a hop may be taken either way. Up to five of the lowest forms are listed, with those on the path. Other atoms than those named may lie well off their sites.", "forms": {"A": {"r2SCAN_energy_eV": 0.0, "is": "Al on a site of Ru, with a site of Ru empty 2.6 Å from its own. Nearest to the guest are 11 Ru at 2.63 to 2.76 Å."}, "B": {"r2SCAN_energy_eV": 0.1, "is": "Al on a site of Ru, with a site of Ru empty 2.7 Å from its own. Nearest to the guest are 11 Ru at 2.65 to 2.80 Å."}, "C": {"r2SCAN_energy_eV": 0.24, "is": "Al on a site of Ru, with a site of Ru empty 3.8 Å from its own. Nearest to the guest are 12 Ru at 2.65 to 2.73 Å."}}, "hops": [{"hop": 1, "between": ["A", "B"], "largest_moves": "Ru by 2.6 Å", "r2SCAN_energies_along_it_eV": [0.0, 0.4, 1.57, 2.12, 1.78, 1.08, 0.39, 0.15], "is_the_highest": true}, {"hop": 2, "between": ["A", "A"], "largest_moves": "Al by 2.5 Å", "r2SCAN_energies_along_it_eV": [0.0, 0.22, 0.7, 0.86, 0.69, 0.22, 0.0]}], "a_sequence_of_hops_that_repeats": [1, 1, 2], "at_the_highest_saddle": "Nearest to the guest are 11 Ru at 2.46 to 2.90 Å."}, "r2SCAN_as_relaxed_by_sites_in_the_supercell_eV": {"96": 2.12}, "structures": {"about": "The cells are the host's r²SCAN ones. The atoms are those within 4.5 Å of the guest, in Å from it, as r²SCAN relaxed them. The saddle needn't lie beside the lowest form.", "space_group": "P6_3/mmc (194)", "conventional_cell_ang": [[2.704, 0.0, 0.0], [-1.352, 2.342, 0.0], [0.0, 0.0, 4.261]], "supercell_ang": [[10.817, 0.0, 0.0], [-5.408, 9.368, 0.0], [0.0, 0.0, 12.784]], "lowest_form": ["Al 0.00 0.00 0.00", "Ru -0.04 1.58 2.11", "Ru -1.39 -0.75 2.11", "Ru 1.34 -2.32 -0.06", "Ru 2.67 0.00 -0.06", "Ru 1.31 -0.76 -2.22", "Ru 1.33 2.36 -0.04", "Ru -1.37 -2.33 -0.04", "Ru -1.39 -0.76 -2.21", "Ru -0.04 1.58 -2.21", "Ru -2.76 0.03 -0.06", "Ru -1.40 2.37 -0.06", "Ru 2.67 1.57 2.07", "Ru -0.03 -3.10 2.07", "Ru -0.03 -3.09 -2.17", "Ru 2.66 1.58 -2.17", "Ru -2.74 1.58 2.07", "Ru -2.74 1.58 -2.19", "Ru -0.01 0.00 4.20", "Ru -0.03 0.02 -4.31"], "highest_saddle": ["Al 0.00 0.00 0.00", "Ru 2.14 -0.41 1.13", "Ru -1.20 -0.83 -2.09", "Ru -2.59 -0.03 0.08", "Ru 0.19 1.55 -2.08", "Ru -1.18 2.32 0.09", "Ru -1.15 -0.81 2.23", "Ru 1.56 -0.79 -2.01", "Ru 0.24 1.49 2.21", "Ru -1.17 -2.41 0.10", "Ru 1.57 2.27 0.10", "Ru 1.50 -2.48 0.03", "Ru -2.52 1.53 -2.05", "Ru -2.51 1.54 2.23", "Ru 0.16 -3.16 -2.05", "Ru 2.89 1.50 -2.04", "Ru 0.19 -3.16 2.22", "Ru 2.92 1.63 2.29", "Ru 0.20 -0.04 -4.14", "Ru 0.22 -0.05 4.35", "Ru -3.88 -0.81 -2.06", "Ru -3.85 2.30 0.08"]}, "warnings_in_any_run_including_those_set_aside": {"cutoff_below_recommended": "The cutoff of 420 eV is below the recommended 500 eV.", "neb_end_point": "The last end point has a residual force of 0.195 eV/Å, so the barrier from this end point is underestimated."}, "run_times": ["a stretch of the search, which is many r²SCAN relaxations and elastic bands, in our DFT code, 3 runs (95 atoms): 1,067 to 6,147 s each on 16 vCPUs (AMD EPYC).", "r²SCAN single point, at the higher cutoff and on the finer mesh, in our DFT code, 6 runs (95 atoms): 288 to 337 s each on 16 vCPUs (AMD EPYC).", "r²SCAN relaxation and single point of a cell without the pair, in our DFT code, 3 runs (95 to 96 atoms): 344 to 405 s each on 16 vCPUs (AMD EPYC)."]}